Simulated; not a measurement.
{"subject": "Segregation of Al to the coincidence interface of Mo(001) with TiN(001)", "series": ["Guests at the coincidence interface of Mo(001) with TiN(001), in which the guest changes", "Al at the interfaces of Mo (bcc), in which the other material or the faces that meet changes"], "method": "Plane-wave PAW r²SCAN, at a cutoff of 510 eV, with no spin–orbit coupling, zero-point energy or entropy. The periodic cell has 146 sites and one guest for every 0.79 nm² of the interface, 8.9 Å from its images. Its size is fixed, and its second interface, whose atoms are held, is 15.0 Å away across the Mo. The learned potential PET-MAD proposed forms at the interface from 28 starts. r²SCAN relaxed 8 of those forms, mostly the likeliest to be lowest. The perfect crystal, in a cell of 128 sites, was searched likewise. The starts had the guest both on sites and in holes, and an atom that it replaces goes to the perfect crystal. The interface has more symmetry than the whole cell, so some of the forms that were relaxed may be near copies. Only the lowest of any that match is listed. A guest beside a vacancy wasn't tried, and a large one may lie lower there. Nor was it tried on the sites of the TiN or inside that, where it may lie lower. Relaxations ran to 0.015 eV/Å, looser than the program's default, on 5 k-points with a Gaussian smearing of 0.25 eV. Each energy is a single point on 33 k-points, at a smearing of 0.15 eV, with a search for lower electronic states, extrapolated to no smearing. In those the program solves a few k-points and interpolates to the rest, which isn't its default, and the search's trials take a coarser mesh. The other cells' meshes are about as dense. The other methods are such single points on r²SCAN's lowest structures, scaled to their own volume of Mo: PBEsol (480 eV, lengths × 0.9932) and RPBE (480 eV, lengths × 1.008). Neighbours are an element's atoms up to 1.25 times as far as its nearest. A segregation energy is a form's energy less that of the guest's lowest form in the perfect crystal, so a negative one means that the interface binds it. Whether the guest would dissolve or precipitate isn't tested.", "known_errors": "In our tests on 6 cases at interfaces, twice the area moved the lowest segregation energy by 0.04 eV on average (8% of the mean size, and at most 0.11 eV), and the change in the work of separation by 0.07 eV on average (8% of the mean size, and at most 0.18 eV). Harder searches on other potentials found a form over 0.05 eV lower, in the bulk or at the interface, in none of 20 random cases, and on the faces in 4 of 20. None of those tests had a compound wire or SiO2. ", "lab_check": "Too few measurements could be compared to pass or fail our segregation energies at interfaces. Against the only one, a loosely measured enthalpy at Al's interface with Al₂O₃, r²SCAN bound the guest too weakly, by 57% of the measured size.", "clean_interface": {"method": "r²SCAN", "surface_cells_of_wire_and_partner": [8, 9], "angle_between_their_shortest_lattice_vectors_deg": 45.0, "wire_strain_percent": 0, "partner_principal_strains_percent": [-0.7, -0.7], "wire_thickness_A": 15.0, "partner_thickness_A": 8.7, "wire_atoms_in_a_full_layer": 8, "wire_atoms_added_at_the_interface": 2, "wires_outer_layers": [{"atoms": 10, "spacing_from_the_partners_first_layer_A": 2.23}], "pairs_across_the_interface": {"Mo-N": {"shortest_A": 2.03, "within_2.7_A": {"pairs_per_nm2": 11.3, "mean_A": 2.19}}, "Mo-Ti": {"shortest_A": 2.56, "within_3.77_A": {"pairs_per_nm2": 46.6, "mean_A": 3.04}}}, "work_of_separation_J_m2": 2.38, "parted_face": "The faces keep the interface's own arrangement or number of atoms, so they aren't both perfect.", "work_of_adhesion_against_a_perfect_face_J_m2": 2.26, "work_of_parting_one_layer_within_the_wire_J_m2": 4.89, "found_by": "learned potentials' searches over translations and the number of the wire's atoms, with the lowest forms relaxed in r²SCAN. The orientation and termination were chosen, and the interface was kept sharp."}, "in_the_perfect_crystal": [{"form": "in place of Mo", "r²SCAN": {"site_without_the_guest": {"neighbours": "14 Mo at a mean 2.91 Å", "Voronoi_volume_A3": 15.6}, "guest_to_neighbours_A": {"Mo": [2.76, 2.76, 2.76, 2.76, 2.76, 2.76, 2.76, 2.76, 3.11, 3.11, 3.11, 3.11, 3.11, 3.11]}, "guest_Voronoi_volume_A3": 15.9, "largest_move_of_the_host_A": 0.04, "guest_Bader_charge_e": 1.03}}], "at_the_interface": [{"form": "in place of Mo, 1.8 Å from the plane", "r²SCAN": {"site_without_the_guest": {"neighbours": "1 Ti at a mean 2.56 Å, 9 Mo at a mean 2.73 Å and 4 N at a mean 3.54 Å", "Voronoi_volume_A3": 15.3}, "guest_to_neighbours_A": {"Mo": [2.62, 2.62, 2.63, 2.63, 2.75, 2.77, 2.77, 2.77, 2.78], "Ti": [2.68], "N": [3.52, 3.52, 3.53, 3.53]}, "guest_Voronoi_volume_A3": 15.1, "largest_move_of_the_host_A": 0.15, "guest_Bader_charge_e": 0.71, "segregation_energy_eV": -1.02}}, {"form": "in place of Mo, 1.6 Å from the plane", "r²SCAN": {"site_without_the_guest": {"neighbours": "1 N at a mean 2.32 Å, 7 Mo at a mean 2.81 Å and 4 Ti at a mean 3.15 Å", "Voronoi_volume_A3": 16.3}, "guest_off_that_site_A": 0.6, "guest_to_neighbours_A": {"Mo": [2.58, 2.58, 2.64, 2.65, 2.73, 2.73, 2.98, 3.05, 3.09], "Ti": [2.82], "N": [3.02, 3.58, 3.59]}, "guest_Voronoi_volume_A3": 16.2, "largest_move_of_the_host_A": 0.22, "guest_Bader_charge_e": 1.17, "segregation_energy_eV": -0.28}}, {"form": "in place of Mo, 3.1 Å from the plane", "r²SCAN": {"site_without_the_guest": {"neighbours": "9 Mo at a mean 2.77 Å", "Voronoi_volume_A3": 15.9}, "guest_to_neighbours_A": {"Mo": [2.56, 2.61, 2.71, 2.71, 2.8, 2.83, 2.9, 2.9, 3.04, 3.04, 3.05, 3.13, 3.13]}, "guest_Voronoi_volume_A3": 15.9, "largest_move_of_the_host_A": 0.1, "guest_Bader_charge_e": 1.19, "segregation_energy_eV": 0.03}}, {"form": "in place of Mo, 0.8 Å from the plane (the tightest site)", "r²SCAN": {"site_without_the_guest": {"neighbours": "1 N at a mean 2.03 Å and 4 Mo at a mean 2.58 Å", "Voronoi_volume_A3": 15.1}, "guest_to_neighbours_A": {"N": [1.97], "Mo": [2.54, 2.61, 2.61, 2.66, 3.14]}, "guest_Voronoi_volume_A3": 14.9, "largest_move_of_the_host_A": 0.07, "guest_Bader_charge_e": 1.33, "segregation_energy_eV": 0.14}}, {"form": "in place of Mo, 1.3 Å from the plane (the roomiest site)", "r²SCAN": {"site_without_the_guest": {"neighbours": "1 N at a mean 2.35 Å, 9 Mo at a mean 3.00 Å and 4 Ti at a mean 3.19 Å", "Voronoi_volume_A3": 17.7}, "guest_to_neighbours_A": {"N": [2.21], "Mo": [2.88, 2.88, 2.88, 2.88, 3.18, 3.19, 3.19, 3.2, 3.43, 3.44, 3.45, 3.45, 3.46]}, "guest_Voronoi_volume_A3": 18.0, "largest_move_of_the_host_A": 0.1, "guest_Bader_charge_e": 0.97, "segregation_energy_eV": 0.66}}], "lowest_form": {"segregation_energy_eV": {"r²SCAN": -1.02, "PBEsol": -1.0, "RPBE": -0.93}, "agreement": "The methods agree on the sign. In r²SCAN, PBEsol and RPBE the interface binds the guest. They span 0.09 eV, or 9% of the largest."}, "cohesion": {"method": "The cell is parted between its two materials by 13 Å of vacuum, with a dipole correction, and relaxed. The change in the work of separation is the guest's energy on the faces less that in its lowest form at the interface (Rice and Wang's measure), so a positive one strengthens it and a negative one embrittles it. This is ideal brittle parting, with no plasticity, and it matters only as far as the guest gathers there. r²SCAN relaxed 4 of the potential's forms on the faces. Some places that would also draw an added Mo atom out of the perfect crystal aren't counted for an added guest. The two materials stay joined at the cell's second interface.", "lab_check": "This sort missed its lab check, of the sign of a guest's effect on adhesion. With the guest in the lowest form that counted on either face, r²SCAN (in some cases r²SCAN+rVV10) had the right sign in 12 of 13 cases where it lowers a measured adhesion, and in 6 of 11 where it raises one (3 of 11 before we found values on oxides' faces unsound, and stopped counting them). With the guest kept on the wire's face those were 9 of 13 and 9 of 11. Most of the measurements are loose, and a bare face can be far more reactive than a real one.", "with_the_guest_on_the_face_of_the_wire": {"form": "in place of Mo, 1.4 Å beneath the outermost plane of the face of Mo, though open to the vacuum", "r²SCAN": {"site_without_the_guest": {"neighbours": "6 Mo at a mean 2.75 Å"}, "guest_to_neighbours_A": {"Mo": [2.69, 2.69, 2.72, 2.72, 3.04, 3.16, 3.2, 3.2, 3.23]}, "largest_move_of_the_host_A": 0.08, "guest_Bader_charge_e": 0.48, "change_in_work_function_eV": 0.04, "segregation_energy_eV": -1.15}, "change_in_work_of_separation_eV_per_guest": {"r²SCAN": -0.13, "PBEsol": -0.16, "RPBE": -0.09}, "at_this_coverage": {"r²SCAN": {"J_m2": -0.03, "percent_of_the_clean_work": -1.1}}, "agreement": "The methods agree on the sign. In r²SCAN, PBEsol and RPBE it lowers the work of separation of the interface. They span 0.07 eV, or 44% of the largest."}, "with_the_guest_on_the_face_of_the_other_material": {"form": "added, 1.8 Å beyond the outermost plane of the face of TiN", "r²SCAN": {"guest_to_neighbours_A": {"N": [1.92]}, "largest_move_of_the_host_A": 0.11, "guest_Bader_charge_e": 0.39, "change_in_work_function_eV": 1.0, "segregation_energy_eV": 1.65}, "change_in_work_of_separation_eV_per_guest": {"r²SCAN": 2.67, "PBEsol": 2.68, "RPBE": 2.59}, "at_this_coverage": {"r²SCAN": {"J_m2": 0.54, "percent_of_the_clean_work": 22.6}}, "agreement": "The methods agree on the sign. In r²SCAN, PBEsol and RPBE it raises the work of this parting, which isn't the easiest. They span 0.09 eV, or 3% of the largest."}}, "structure": {"about": "The lowest form at the interface, relaxed in r²SCAN, in Å, from the guest outwards. The interface is normal to z.", "cell": [[6.301, 6.301, 0.0], [-6.301, 6.301, 0.0], [-0.391, -0.391, 23.641]], "atoms": "Al 0.00 0.00 0.00; Mo -1.66 -1.66 -1.17; Mo -1.66 1.66 -1.17; Mo 1.66 1.66 -1.17; Mo 1.66 -1.66 -1.17; Ti 0.00 0.00 2.68; Mo 0.00 0.00 -2.75; Mo 2.68 0.00 0.70; Mo 0.00 2.68 0.70; Mo 0.01 -2.69 0.69; Mo -2.69 0.00 0.69; N -2.12 0.00 2.81; N 0.00 -2.12 2.81; N 0.00 2.12 2.83; N 2.12 0.00 2.83; Mo -3.12 0.00 -2.74; Mo 0.00 3.12 -2.74; Mo 3.12 0.00 -2.74; Mo 0.00 -3.12 -2.74; Ti -2.05 -2.06 2.98; Ti -2.06 2.06 2.99; Ti 2.06 2.05 3.00; Ti 2.06 -2.06 3.00; Mo 2.23 -4.07 0.97; Mo 4.07 -2.23 0.98; Mo -4.07 -2.24 0.97; Mo -2.23 -4.08 0.97; Mo 1.58 1.57 -4.33; Mo -1.58 1.58 -4.33; Mo 1.58 -1.58 -4.33; Mo -1.58 -1.58 -4.34; N 0.00 0.00 4.98; Ti 0.00 4.26 2.96; Ti 4.26 0.00 2.97; Ti -4.26 0.00 2.97; Ti 0.00 -4.26 2.97; Mo -1.45 4.85 -1.26; Mo 1.45 4.85 -1.27; Mo -4.85 1.45 -1.26; Mo 4.85 1.45 -1.26; Mo 3.15 3.15 -2.72; Mo -3.15 3.15 -2.72; Ti -2.08 0.00 5.02; Ti 0.00 -2.08 5.02; Ti 0.00 2.08 5.04; Ti 2.08 0.00 5.04; N -2.10 -4.20 3.01; N -4.20 -2.10 3.01; N -4.20 2.10 3.01; N -2.10 4.20 3.02; N -2.10 -2.10 5.03; N -2.10 2.10 5.05; N 2.10 2.10 5.05; N 2.10 -2.10 5.06; Mo 0.00 0.00 -5.87; Mo -6.30 0.00 0.54; N -4.19 0.00 5.06; N 0.00 -4.19 5.06; N 0.00 4.19 5.07; N 4.19 0.00 5.07; Mo -1.59 4.72 -4.33; Mo 4.72 1.58 -4.34; Mo 1.58 4.72 -4.34; Mo -4.72 1.58 -4.35; Mo 3.14 0.00 -5.88; Mo 0.00 3.14 -5.88; Mo -3.14 0.00 -5.89; Mo 0.00 -3.14 -5.89; Ti -2.10 -4.21 5.04; Ti -4.20 -2.10 5.04; Ti -4.20 2.10 5.06; Ti -2.10 4.20 5.06; Mo 0.00 6.30 -2.83; N -6.30 0.00 2.87; Ti -0.01 -0.01 7.18; Mo 3.15 3.15 -5.88; Mo -3.15 3.15 -5.88; N -2.10 0.01 7.16; N 0.01 -2.10 7.16; N 0.00 2.10 7.16; N 2.10 0.00 7.16; Ti -2.11 -2.11 7.17; Ti 2.12 2.12 7.16; Ti -2.10 2.12 7.18; Ti 2.12 -2.10 7.18; Mo 1.57 1.57 -7.49; Mo -1.58 1.57 -7.50; Mo 1.57 -1.58 -7.50; Mo -1.57 -1.58 -7.52; Ti -6.30 0.00 5.11; Ti -4.18 -0.02 7.18; Ti -0.02 -4.18 7.18; Ti -0.02 4.20 7.23; Ti 4.20 -0.02 7.23; N -4.20 2.10 7.17; N -4.21 -2.10 7.19; N -2.10 -4.21 7.19; N -2.10 4.20 7.21; Mo 6.30 0.00 -5.90; Mo -1.58 4.72 -7.44; Mo 1.58 4.72 -7.49; Mo 4.72 1.58 -7.49; Mo -4.72 1.57 -7.50; Mo -0.01 -0.01 -9.04; N -0.01 -0.02 9.34; Ti 0.05 2.04 9.23; Ti 2.04 0.05 9.23; Ti -2.09 0.02 9.25; Ti 0.02 -2.09 9.25; N -6.30 0.00 7.18; Mo 3.13 0.01 -9.02; Mo 0.01 3.13 -9.02; Mo -3.14 0.00 -9.04; Mo 0.00 -3.14 -9.05; N -2.09 -2.09 9.13; N 2.13 2.13 9.32; N -2.12 2.12 9.34; N 2.12 -2.13 9.34; Mo -3.16 3.14 -9.04; Mo 3.16 3.16 -9.04; N -4.16 -0.01 9.33; N -0.01 -4.17 9.33; N -0.03 4.19 9.45; N 4.19 -0.03 9.45; Ti -4.24 2.06 9.24; Ti -2.09 4.21 9.34; Ti -4.25 -2.09 9.33; Ti -2.09 -4.25 9.33; Mo 1.57 1.56 -10.66; Mo -1.57 1.55 -10.67; Mo 1.56 -1.57 -10.67; Mo -1.58 -1.58 -10.72; Mo 0.01 6.31 -9.03; Ti -6.23 0.07 9.21; Mo -0.33 -0.34 11.49; Mo -1.58 4.72 -10.48; Mo 4.73 1.60 -10.63; Mo 1.60 4.73 -10.63; Mo -4.73 1.57 -10.67; Mo -0.50 2.99 11.54; Mo 2.99 -0.50 11.54; Mo -3.65 -0.35 11.48; Mo -0.35 -3.65 11.48; Mo 2.66 2.65 11.48; Mo -3.38 2.92 11.49; Mo -0.58 5.72 11.57"}, "run_times": ["relaxations with the learned potential PET-MAD, which propose the guest's sites, 3 runs (128 to 146 atoms): 113 to 121 s each on 16 vCPUs (AMD EPYC, Intel Xeon).", "r²SCAN relaxation, 14 runs (128 to 146 atoms): 151 to 1,037 s each on 8 vCPUs (AMD EPYC, Intel Xeon).", "r²SCAN single point, with a search for lower electronic states, in the DFT code, 6 runs (128 to 147 atoms): 35 to 84 s each on one H200.", "r²SCAN single point, with a search for lower electronic states, in the DFT code, 9 runs (128 to 146 atoms): 600 to 1,258 s each on 16 vCPUs (AMD EPYC, Intel Xeon).", "PBEsol stresses of the perfect crystal, for its lattice, in the DFT code (1 atoms): 5 s on 16 vCPUs (AMD EPYC).", "PBEsol single point, with a search for lower electronic states, in the DFT code, 3 runs (128 to 147 atoms): 33 to 52 s each on one H200.", "PBEsol single point, with a search for lower electronic states, in the DFT code, 2 runs (128 to 146 atoms): 269 to 621 s each on 16 vCPUs (AMD EPYC).", "RPBE stresses of the perfect crystal, for its lattice, in the DFT code (1 atoms): 4 s on 16 vCPUs (AMD EPYC).", "RPBE single point, with a search for lower electronic states, in the DFT code, 5 runs (128 to 147 atoms): 24 to 36 s each on one H200.", "RPBE single point, with a search for lower electronic states, in the DFT code, 2 runs (128 to 146 atoms): 164 to 539 s each on 16 vCPUs (AMD EPYC).", "PBEsol single point, with a search for lower electronic states, in the DFT code, 2 runs (146 atoms): 28 to 34 s each on one H100.", "r²SCAN relaxation, 6 runs (146 to 147 atoms): 17 to 23 s each on one H200."]}